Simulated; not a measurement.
{"formula": "La2Pd3ZnSb4", "space_group": "P-4m2", "property": "Bader charges", "method": {"name": "r²SCAN, with Bader's analysis of the density", "program": "our DFT code", "known_error": "In our tests on over 100 crystals, our DFT code's and VASP's mean charges of an element differed by 0.01 e in the median, and by about 0.3 e at most, in perchlorates, where our DFT code's match a calculation with all the electrons."}, "notes": ["Sites are numbered by element in the order of the structure's list, and are given only where an element's atoms differ by 0.05 e or more.", "A Bader charge is not an oxidation state: in a salt it's usually smaller, and in an alloy it also counts how the atoms share the space.", "Our own script averages the atoms' charges, and gives any maximum of the density on a bond between two like atoms of a non-metal or metalloid to those atoms.", "Electrons between the atoms, as in an electride, count as an atom's unless the density has a maximum there.", "The values leave out spin–orbit coupling."], "values": {"mean_charges_e": {"La": 1.59, "Pd": -0.75, "Zn": 0.21, "Sb": -0.29}, "charges_of_unlike_sites_e": {"Pd1": -0.67, "Pd2": -0.79, "Sb1": -0.04, "Sb2": -0.04, "Sb3": -0.54}, "mean_basin_volumes_Å3": {"La": 23.8, "Pd": 21.6, "Zn": 16.0, "Sb": 25.7}}, "structure": {"cell": {"a": 4.556, "c": 11.14}, "sites": [["La", "2g", 0, 0.5, 0.2443], ["Pd", "1a", 0, 0, 0], ["Pd", "2g", 0, 0.5, 0.6323], ["Zn", "1b", 0.5, 0.5, 0], ["Sb", "1c", 0.5, 0.5, 0.5], ["Sb", "1d", 0, 0, 0.5], ["Sb", "2g", 0, 0.5, 0.8658]], "relaxed_in": "r²SCAN", "starting_structure": "a calculated one from the Alexandria database"}, "ground_state": {"method": "r²SCAN", "program": "our DFT code", "energy_above_hull_meV_per_atom": 69, "magnetic_order": "none"}, "run_times": {"this_property": ["Our DFT code, r²SCAN single point with Bader charges (10 atoms, 384 k-points): 41 s on 4 vCPUs (AMD EPYC)."]}}